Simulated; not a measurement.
{"formula": "ThS2", "space_group": "Pnma", "property": "elastic stiffness", "method": {"name": "r²SCAN, from the stresses under strains of about 1% with the atoms relaxed, at 0 K", "program": "dft", "known_error": "In our tests of r²SCAN on semiconductors and insulators without moments, the bulk modulus was typically 6% from the measured one (167 crystals), and the shear modulus 4%, mostly too high (57)."}, "notes": ["The constants are the independent ones, in Voigt's notation, with x along a and y in the plane of a and b.", "The first three moduli are a polycrystal's, as Hill's means of Reuss's and Voigt's bounds, and they give the sound speeds and the Debye temperature. The hydrostatic bulk modulus is a single crystal's, in the limit of zero pressure. The minimum conductivity is Cahill's estimate of what vibrations alone would carry in the same solid fully disordered, at high temperature, and isn't the crystal's.", "An elastically stable crystal can still have unstable vibrations.", "The values leave out spin–orbit coupling.", "The remaining notes are on the crystal's structure and ground state.", "A real form can lie above another if it is made at high pressure or temperature. DFT can also misrank two forms, as r²SCAN puts rutile above anatase, and hcp Co above bcc.", "The gap in r²SCAN is typically 20 to 30% too narrow, by our tests."], "structure": {"cell": {"a": 7.287, "b": 4.31, "c": 8.648}, "sites": [["Th", "4c", 0.2499, 0.25, 0.1163], ["S", "4c", 0.3605, 0.25, 0.4287], ["S", "4c", 0.4729, 0.25, 0.8354]], "relaxed_in": "r²SCAN", "starting_structure": "a measured one from the Crystallography Open Database"}, "values": {"bulk_modulus_GPa": 96.0, "shear_modulus_GPa": 37.0, "young_modulus_GPa": 98.4, "poisson_ratio": 0.33, "elastically_stable": true, "elastic_constants_GPa": {"C11": 160, "C12": 68.6, "C13": 68.8, "C22": 130, "C23": 71.4, "C33": 160, "C44": 22.6, "C55": 38.6, "C66": 51.0}, "density_g_per_cm3": 7.24, "hydrostatic_bulk_modulus_GPa": 95.5, "bulk_modulus_bounds_GPa": [95.5, 96.5], "shear_modulus_bounds_GPa": [35.5, 38.6], "universal_anisotropy_index": 0.44, "bulk_over_shear_modulus": 2.59, "young_moduli_along_x_y_z_GPa": [116, 86.9, 113], "linear_compressibilities_along_x_y_z_per_TPa": [3.06, 4.48, 2.92], "longitudinal_sound_speed_km_per_s": 4.48, "transverse_sound_speed_km_per_s": 2.26, "mean_sound_speed_km_per_s": 2.54, "debye_temperature_K": 267, "minimum_lattice_thermal_conductivity_W_per_m_K": 0.63}, "measured": ["Measured: Debye temperature 380 K (PbCl2 type, calorimetric, derived from heat capacity at 51 to 298 K).", "Measured: bulk modulus 195 GPa.", "Measured: density 7.3 g/cm³ (pycnometry).", "Measured: density 7.36 g/cm³ (theoretical density)."], "ground_state": {"method": "r²SCAN", "program": "dft", "energy_above_hull_meV_per_atom": 13, "magnetic_order": "none"}, "notes_on_the_results": {"notes": ["The remaining notes are on the crystal's structure and ground state.", "The crystal lies 13 meV per atom above another structure of this formula, one from Alexandria in space group Fm-3m."]}, "run_times": {"this_property": ["r²SCAN relaxation in a fixed cell for the elastic constants, 7 runs (12 atoms, 72 k-points): from 9 s (3 steps) to 18 s (4 steps) on 16 vCPUs (AMD EPYC), summing to 93 s."]}}